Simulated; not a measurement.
{"formula": "In2TiTa2S6", "space_group": "C2/m", "property": "relaxed structure and formation energy", "method": {"name": "r²SCAN", "program": "dft", "known_error": "On compounds other than oxides and halides in our tests, it missed measured formation enthalpies by 0.06 eV per atom and volumes by 1.6% on average. Its competing phases and elements may have used any of our builds. Put on one zero, their energies agreed within 0.13 meV per atom in nine of ten, but about one magnetic run in fifty ended in another state."}, "notes": ["The values with spin–orbit coupling rest on a further run, with no atom moved. All the others leave it out.", "The hull is built from a list of measured and predicted phases of these elements, in the same method. Most of those were relaxed by a learned potential and then loosely by DFT, which in a few left the potential's cell as it was.", "In our tests the cohesive energies of 22 transition metals missed by 0.4 eV per atom on average, and a compound carries its elements' errors in proportion.", "The states at the Fermi level are averaged over about 0.1 eV.", "A label such as S1 counts that element's sites, in the structure's order.", "Our list of phases has no other structure of this formula, so none was compared.", "This is the lowest state found from eight collinear starts."], "structure": {"cell": {"a": 5.947, "b": 10.275, "c": 8.339, "beta": 104.65}, "sites": [["In", "4g", 0, 0.2765, 0], ["Ti", "2c", 0, 0, 0.5], ["Ta", "4h", 0, 0.3591, 0.5], ["S", "4i", 0.3857, 0, 0.7001], ["S", "8j", 0.1044, 0.1688, 0.326]], "relaxed_in": "r²SCAN", "before_relaxation": {"source": "a calculated one from the Alexandria database", "space_group": "C2/m", "cell": {"a": 5.877, "b": 10.114, "c": 8.472, "beta": 102.45}, "sites": [["In", "4g", 0, 0.2939, 0], ["Ti", "2c", 0, 0, 0.5], ["Ta", "4h", 0, 0.3366, 0.5], ["S", "4i", 0.3847, 0, 0.6866], ["S", "8j", 0.1084, 0.1653, 0.3176]]}}, "values": {"formation_energy_eV_per_atom": -1.06, "energy_above_hull_meV_per_atom": 111, "cohesive_energy_eV_per_atom": 4.98, "band_gap_eV": 0.0, "states_at_fermi_level_per_eV_per_atom": 0.34, "unenhanced_sommerfeld_coefficient_mJ_per_K2_per_mol_of_atoms": 0.8, "density_g_per_cm3": 5.6, "volume_Å3_per_atom": 22.41, "magnetic_order": "none", "formation_energy_with_spin_orbit_eV_per_atom": -1.056, "band_gap_with_spin_orbit_eV": 0.0, "states_at_fermi_level_with_spin_orbit_per_eV_per_atom": 0.34, "dimensions_of_bonding": 3, "is_polar": false, "nearest_neighbours_Å": {"Ta–S": 2.43, "Ti–S": 2.44, "In–S": 2.85}, "neighbours": {"In": "4 S (2 at 2.85 and 2 at 3.34 Å) and 2 In at 3.02 Å [4 more S at 3.96 to 4.06 Å]", "Ti": "6 S (4 at 2.44 and 2 at 2.47 Å) [TiS₆ octahedron, angles 86 to 94°]", "Ta": "6 S (2 at 2.43, 2 at 2.45 and 2 at 2.60 Å) and 1 Ta at 2.90 Å [TaS₆ octahedron, angles 83 to 107°]", "S1": "2 Ta at 2.43 Å, 1 Ti at 2.47 Å and 2 In at 3.34 Å", "S2": "1 Ti at 2.44 Å, 2 Ta at 2.45 and 2.60 Å and 1 In at 2.85 Å"}, "shortest_distances_of_other_pairs_Å": {"Ti–Ta": 3.31}, "lowest_mixture_of_other_formulas": [{"formula": "TiTa3S6", "space_group": "P6_322", "share_of_atoms": 0.364, "formation_energy_eV_per_atom": -1.408, "structure_is_by_analogy": true}, {"formula": "InTaS2", "space_group": "P-6m2", "share_of_atoms": 0.291, "formation_energy_eV_per_atom": -1.008, "structure_is_from": "the Materials Project"}, {"formula": "InS", "space_group": "P6_3/mmc", "share_of_atoms": 0.218, "formation_energy_eV_per_atom": -0.707, "structure_is_by_analogy": true}, {"formula": "Ti3S4", "space_group": "P6_3/m", "share_of_atoms": 0.127, "formation_energy_eV_per_atom": -1.663, "structure_is_by_analogy": true}], "energy_above_that_mixture_meV_per_atom": 111}, "notes_on_the_results": {"notes": ["DFT reaches this structure both by itself and after a learned potential has taken the relaxation's first steps. No distortion of lower symmetry was looked for, except any that an order of spins or orbitals brings, so the crystal may be unstable against one.", "Through its 4 S, In shares edges with 1 In and 2 Ta, and corners with 4 Ti and 4 Ta. Through its 6 S, Ti shares edges with 6 Ta, and corners with 8 In. Through its 6 S, Ta shares edges with 2 In, 3 Ti and 3 Ta, and corners with 4 In.", "The formation energy is relative to tetragonal In, ω-Ti (lower in r²SCAN than its usual form), bcc Ta and orthorhombic S₈.", "The InS in the mixture lies 5 meV per atom below a measured form, which is in space group Pnnm (COD 1540925)."]}, "run_times": {"relaxation_and_ground_state": ["The learned potential PET-MAD, first guess at the structure, which DFT may not use (11 atoms): 15 s on 4 vCPUs (AMD EPYC).", "r²SCAN single point, 7 runs (11 atoms): from 16 s (135 k-points, light settings) to 32 s (144 k-points, light settings) on 4 vCPUs (Intel Xeon), summing to 3.0 min.", "r²SCAN single point, 11 runs: from 5 s (11 atoms, 135 k-points, spin-polarised, light settings) to 30 s (22 atoms, 72 k-points, spin-polarised, light settings) on 16 vCPUs, summing to 2.9 min.", "r²SCAN relaxation, 4 runs (11 atoms, spin-polarised): from 19 s (75 k-points, 13 steps) to 60 s (160 k-points, 6 steps) on 16 vCPUs, summing to 2.7 min.", "r²SCAN single point with band energies (11 atoms, 192 k-points, bands at 300 k-points): 9 s on 16 vCPUs (AMD EPYC).", "r²SCAN single point with density of states (11 atoms, 81 k-points, 648-point k-mesh for the density of states): 16 s on 16 vCPUs (Intel Xeon).", "r²SCAN+SOC single point with density of states (11 atoms, 81 k-points, 648-point k-mesh for the density of states): 17 s on 16 vCPUs (AMD EPYC).", "Together these used 1.9 vCPU-hours."]}}